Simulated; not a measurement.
{"formula": "Hg2Cd2ZnSe5", "space_group": "I-4m2", "property": "Seebeck coefficient against doping and temperature", "of": {"carriers": "holes"}, "method": {"name": "Boltzmann equation at a constant relaxation time, on HSE06's bands with spin–orbit coupling, as our own script fitted them to its levels and r²SCAN's", "program": "The DFT code and BoltzTraP2 26.3.1", "known_error": "In our tests on 16 doped crystals with gaps under 1 eV in r²SCAN, it missed 66 measured coefficients by 20 μV/K in the median, and nine in ten by under 70. Our checks add no k-points between the lines that a note describes, so a value can occasionally be off by several times what they show, above all where many bands cross near an edge, as in a supercell."}, "notes": ["Each mass is that of one parabolic band with as many holes and the same conductivity or Seebeck coefficient. Those are of the holes alone, and count the undoped crystal's own among them.", "The values without an axis are for grains of all orientations side by side.", "While one sign of carrier conducts, the coefficient depends on how the relaxation time changes with energy, and not on its length. The second set of values has scattering in proportion to the density of states, which in doped crystals missed measurements by more, nearly always falling short, and sometimes had the wrong sign.", "The highest power factor is sought among the dopings of 10¹⁷ to 10²¹ per cm³ that give the coefficient the carriers' own sign, and leave the Fermi level within 0.5 eV of the gap.", "Doping only moves the Fermi level in the static crystal's bands, which is crude at 10²¹ per cm³. Phonon drag and polarons are left out, and whether the crystal can be so doped or so heated isn't calculated."], "caution": "Some of these results are doubtful; see the notes after them.", "values": {"net_doping_per_cm3": [1e+18, 1e+19, 1e+20, 1e+21], "seebeck_coefficient_microvolt_per_K": {"300 K": [445, 262, 125, 37], "600 K": [580, 387, 208, 74], "900 K": [223, 447, 264, 108]}, "seebeck_coefficient_with_scattering_by_density_of_states_microvolt_per_K": {"300 K": [320, 143, 53, 24], "600 K": [399, 276, 126, 43], "900 K": [-440, 160, 181, 62]}, "seebeck_coefficient_by_axis_microvolt_per_K": {"a": {"300 K": [446, 265, 134, 36], "600 K": [589, 396, 217, 71], "900 K": [296, 454, 268, 104]}, "c": {"300 K": [441, 250, 76, null], "600 K": [521, 330, 143, null], "900 K": [null, 385, 222, null]}}, "conductivity_over_relaxation_time_1e18_per_ohm_m_s": {"300 K": [0.043, 0.4, 3.1, 25], "600 K": [0.032, 0.31, 2.9, 25], "900 K": [0.046, 0.28, 2.7, 24]}, "conductivity_over_relaxation_time_by_axis_1e18_per_ohm_m_s": {"a": {"300 K": [0.053, 0.49, 4.0, 36], "600 K": [0.041, 0.41, 3.8, 35], "900 K": [0.057, 0.38, 3.7, 34]}, "c": {"300 K": [0.022, 0.21, 1.5, null], "600 K": [0.013, 0.12, 0.97, null], "900 K": [0.024, 0.088, 0.75, null]}}, "undoped_seebeck_coefficient_microvolt_per_K": {"600 K": -479, "900 K": -321}, "undoped_seebeck_coefficient_with_scattering_by_density_of_states_microvolt_per_K": {"600 K": -560, "900 K": -363}, "undoped_seebeck_coefficient_by_axis_microvolt_per_K": {"a": {"600 K": -444, "900 K": -290}, "c": {"600 K": -562, "900 K": -397}}, "undoped_conductivity_over_relaxation_time_1e18_per_ohm_m_s": {"600 K": 0.0044, "900 K": 0.074}, "undoped_conductivity_over_relaxation_time_by_axis_1e18_per_ohm_m_s": {"a": {"600 K": 0.0047, "900 K": 0.079}, "c": {"600 K": 0.0039, "900 K": 0.064}}, "undoped_carriers_of_each_sign_per_cm3": {"600 K": 1.3e+16, "900 K": 2.5e+17}, "fermi_level_below_the_valence_band_top_eV": {"300 K": [-0.06, 0.0, 0.09, 0.31], "600 K": [-0.2, -0.08, 0.05, 0.31], "900 K": [-0.36, -0.19, 0.0, 0.29]}, "conductivity_mass_in_electron_masses": {"300 K": [0.66, 0.71, 0.9, 1.1], "600 K": [0.89, 0.9, 0.98, 1.1], "900 K": [1.0, 1.0, 1.0, 1.2]}, "seebeck_mass_in_electron_masses": {"300 K": [0.69, 0.75, 1.0, 1.2], "600 K": [1.0, 1.0, 1.1, 1.3], "900 K": [1.1, 1.1, 1.2, 1.3]}, "highest_power_factor_over_relaxation_time_1e10_W_per_m_K2_s": {"300 K": 5.0, "600 K": 15, "900 K": 28}, "doping_at_that_power_factor_per_cm3": {"300 K": 2e+20, "600 K": 4e+20, "900 K": 7e+20}, "seebeck_coefficient_at_that_power_factor_microvolt_per_K": {"300 K": 105, "600 K": 121, "900 K": 125}, "gap_of_these_bands_eV": 0.68}, "structure": {"cell": {"a": 4.239, "c": 30.427}, "sites": [["Hg", "4e", 0, 0, 0.1977], ["Cd", "4e", 0, 0, 0.406], ["Zn", "2a", 0, 0, 0], ["Se", "2c", 0, 0.5, 0.25], ["Se", "4f", 0, 0.5, 0.0424], ["Se", "4f", 0, 0.5, 0.6452]], "relaxed_in": "r²SCAN+rVV10", "starting_structure": "a calculated one, made by putting other elements into a structure from the Materials Project or the Crystallography Open Database and relaxing it with the learned potential PET-OMat"}, "ground_state": {"method": "r²SCAN+rVV10", "program": "dft", "energy_above_hull_meV_per_atom": 23, "magnetic_order": "none"}, "notes_on_the_results": {"notes": ["The bands are r²SCAN's, corrected by a fit to HSE06's own levels at 36 k-points. Near the edges the fit misses a point that is left out of it by about 5 meV, on average.", "The bands have a gap of 0.68 eV, against a gap of 0.23 eV in r²SCAN with spin–orbit coupling.", "The sums count the calculated bands' states within 1.2 eV of the band edges, with BoltzTraP2's limit on the Fermi function's argument (fd._FD_XMAX) set to 60. For the second set, our script finds the mean squared velocity at each energy in bins of 0.005 meV, on up to eight randomly shifted k-meshes.", "BoltzTraP2 interpolated the bands from 185 k-points that symmetry leaves distinct, and misses further points near the edges by about 1 meV. The crystal's lattice planes lie up to 15.2 Å apart, so each k-point near a band edge was put on a line of 12 across the zone, at right angles to those planes. As a check, the sums were repeated with lines of half as many, and with a Fourier series that is smoother from one line to the next, each time with other random shifts. That changes the given tables of Seebeck coefficients and conductivities by 5% or less, with a coefficient's size taken as at least 86 μV/K and at most 500. Any that it changes by over 5%, or doesn't give, is null, as is an axis's coefficient wherever its conductivity is. So is any mass or power factor that rests on one, or itself changes by over 10%, or whose best doping isn't settled.", "The undoped crystal's own electrons and holes change the coefficient by 10 μV/K or more up to 10¹⁸ per cm³ at 900 K, and the second set's often at heavier doping and lower temperature too. Those values hang on the gap, and on giving electrons and holes the same relaxation time.", "The undoped values hang on the gap, and the coefficient above all on the assumption that electrons and holes have the same relaxation time. At 600 K they hold only for a perfect crystal, since a real one's defects can outnumber so few carriers. At 300 K so few carriers cross the gap that they aren't given.", "The remaining notes are on the crystal's structure and ground state.", "In r²SCAN+rVV10, a gap as narrow as this crystal's is often half the real one, or less."]}, "run_times": {"this_property": ["r²SCAN single point, 2 runs (10 atoms): 13 s (49 k-points) and 24 s (243 k-points) on 4 vCPUs (AMD EPYC).", "r²SCAN single point with band energies, 3 runs (10 atoms, 81 k-points): from 18 s (bands at 3 k-points) to 37 s (bands at 60 k-points) on 4 vCPUs (AMD EPYC), summing to 73 s.", "r²SCAN+SOC single point with band energies, 7 runs (10 atoms, 81 k-points): from 22 s (bands at 6 k-points) to 87 s (bands at 56 k-points) on 16 vCPUs, summing to 5.7 min.", "Gaussian-process model of a hybrid's correction to the bands, 3 runs: 1 s each on 4 vCPUs (Intel Xeon), summing to 3 s.", "HSE06+SOC single point with band energies, 4 runs (10 atoms, 25 k-points, light settings): from 2.1 min (bands at 6 k-points) to 2.9 min (bands at 9 k-points) on 32 vCPUs (AMD EPYC), summing to 9.8 min.", "BoltzTraP2, band interpolation and Boltzmann transport, 3 runs (10 atoms, 14 bands): from 26 s (185 irreducible k-points) to 35 s (112 irreducible k-points) on 4 vCPUs (AMD EPYC), summing to 95 s.", "Together these used 7.0 vCPU-hours."]}}